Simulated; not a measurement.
{"formula": "CrNi14Ir", "space_group": "Amm2", "property": "orbital make-up of the electronic states", "method": {"name": "r²SCAN, with Löwdin's projections of the states", "program": "our DFT code", "known_error": "In our tests on 61 crystals, our DFT code and VASP agreed within 0.05 eV on a centre and 1 point on a share nine times in ten, but another choice of orbitals often changes a share by 10 to 60% of itself, and typically moves a centre by 0.1 eV, or by 0.3 for an early metal's d and 0.7 for a metal's p."}, "notes": ["Our DFT code projects the states on free atoms' orbitals, made orthogonal by Löwdin's method, and our own script averages over energy, so counts and shares are approximate.", "A shell's centre is the mean energy of the middle 80% of its filled states, over all its element's atoms, and its marks are the means around their 10% and 90% points. Its count includes its share of the bonds, so a formally empty shell has one too.", "Energies are from the Fermi level, and states are counted down to −12 eV, or −17 for Cr 3d. A shell may have gaps between its marks, so its centre is a mean and needn't be a level. Weight in a distant band can pull a mark far out, and the centre too.", "Densities of states are of both spins, and are converged to about 5%, except beside narrow peaks and in dips. Those at the Fermi level are averaged over about 0.1 eV, so beside a steep edge they take in its tail.", "The rest of the states lies in shells that aren't named, such as most elements' outer s, or in no orbital, as between the atoms. Most metals' empty p shells aren't projected on, so their neighbours' counts and shares take in part of that weight.", "These states are calculated without spin–orbit coupling, which would split Ir 5d.", "The remaining notes are on the crystal's structure and ground state.", "r²SCAN puts the magnetic metals Cr, Fe and Co too low in energy beside many of their compounds, so one that has been made can seem unstable, most of all where that element is among its competing phases.", "r²SCAN can give a metal moments that are too large, or that the real one lacks, and can choose the wrong order."], "caution": "The crystal's structure or ground state is in some doubt; see the notes after the results.", "structure": {"cell": {"a": 8.169, "b": 4.963, "c": 8.666}, "sites": [["Cr", "2a", 0, 0, 0], ["Ni", "2b", 0.5, 0, 0.1651], ["Ni", "2b", 0.5, 0, 0.6648], ["Ni", "4c", 0.254, 0, 0.8311], ["Ni", "4c", 0.253, 0, 0.3296], ["Ni", "4d", 0, 0.251, 0.248], ["Ni", "4e", 0.5, 0.2514, 0.9141], ["Ni", "8f", 0.2555, 0.2479, 0.0813], ["Ir", "2a", 0, 0, 0.4974]], "relaxed_in": "r²SCAN", "starting_structure": "a calculated one from the Alexandria database"}, "values": {"filled_shells": {"Cr 3d": {"electrons_per_atom": 5.2, "centre_eV": -2.3, "lower_mark_eV": -5.2, "upper_mark_eV": -0.4}, "Ni 3d": {"electrons_per_atom": 8.8, "centre_eV": -2.3, "lower_mark_eV": -4.3, "upper_mark_eV": -0.7}, "Ir 5d": {"electrons_per_atom": 8.0, "centre_eV": -3.89, "lower_mark_eV": -5.7, "upper_mark_eV": -0.8}}, "states_at_the_fermi_level_per_eV_per_atom": 1.1, "mean_states_per_eV_per_atom_in_ranges_from_the_fermi_level": {"−1.5 to 0 eV": 1.79, "−0.3 to 0 eV": 1.14, "0 to 0.3 eV": 1.05, "0 to 1.5 eV": 0.69}, "shares_at_the_fermi_level_percent": {"Ni 3d": 82, "Cr 3d": 7, "Ir 5d": 4, "the rest": 7}, "states_at_the_fermi_level_per_eV_per_atom_of_its_element": {"Cr 3d": 1.16, "Ni 3d": 1.03, "Ir 5d": 0.78}}, "ground_state": {"method": "r²SCAN", "program": "our DFT code", "energy_above_hull_meV_per_atom": 57, "magnetic_order": "ferromagnetic", "kind_of_order_is_decided_in_this_method": false}, "notes_on_the_results": {"notes": ["Within 1.5 eV of the Fermi level the density of states, per eV and atom and averaged over about 0.1 eV, is highest (2.77) at the lower end of that range. Within 1.5 eV of the Fermi level it is lowest (0.32) at +1.45 eV.", "The remaining notes are on the crystal's structure and ground state.", "The magnetic order is undecided, since the lowest states are too close to rank with confidence."]}, "run_times": {"this_property": ["Our DFT code, r²SCAN single point with density of states (16 atoms, 320 k-points, 1,800-point k-mesh for the density of states, spin-polarised): 2.7 min on 16 vCPUs (AMD EPYC)."]}}